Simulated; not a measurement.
{"material": "amorphous Bi₃₉Al₂₁W₁₀Te₃₀ oxide", "nominal_atomic_percent": {"Al": 7.5, "Bi": 13.93, "O": 64.29, "Te": 10.71, "W": 3.57}, "how_its_cells_were_made": "The learned potential PET-MAD-S 1.6 cooled 6 melts of about 101 atoms (starting temperature 3600 to 4000 K) at 80 to 88 K/ps, with its pressure corrected to DFT's, to 45% of their starting temperature, and then to 300 K in a few ps. VASP, in r²SCAN+rVV10 without spin, then relaxed each glass's atoms and volume at 0 K. Springs kept the hot anions from pairing. So fast a quench leaves more disorder than a real glass has, and the composition may really crystallise or unmix.", "cell": "Number 1 of 5. One cell's values scatter about the glass's.", "atoms_in_the_cell": {"Al": 8, "Bi": 14, "O": 64, "Te": 11, "W": 3}, "structure": {"method": "A learned potential's quench, last relaxed in r²SCAN+rVV10 by our DFT code.", "cubic_cell_side_angstrom": 11.586, "positions_angstrom": {"Al": [[2.68, 7.04, 2.22], [3.49, 1.77, 10.13], [10.47, 7.59, 3.56], [9.73, 4.84, 0.89], [5.07, 8.63, 2.09], [5.66, 7.09, 5.15], [7.64, 1.72, 9.43], [9.56, 4.17, 9.49]], "Bi": [[11.21, 1.68, 10.14], [10.97, 2.01, 2.9], [7.63, 7.41, 10.88], [0.99, 4.87, 4.38], [8.96, 4.54, 4.35], [3.0, 8.93, 5.08], [7.48, 2.44, 1.21], [5.24, 0.36, 7.11], [5.61, 11.31, 0.08], [2.36, 10.58, 8.74], [9.89, 1.59, 6.49], [2.93, 2.35, 2.12], [9.09, 10.19, 5.07], [9.78, 10.4, 9.08]], "O": [[4.04, 7.26, 5.67], [9.45, 3.83, 2.31], [1.23, 6.41, 9.33], [4.53, 10.4, 4.39], [4.36, 9.74, 6.89], [5.96, 7.69, 3.5], [6.74, 1.5, 10.88], [9.59, 10.89, 7.0], [6.18, 5.4, 5.04], [4.14, 9.35, 9.5], [5.84, 10.24, 2.14], [6.52, 7.79, 1.19], [4.14, 0.61, 8.92], [9.28, 8.44, 0.2], [3.52, 8.42, 2.92], [6.66, 8.17, 6.17], [1.06, 1.16, 1.22], [1.78, 7.5, 0.77], [1.9, 2.6, 9.58], [10.73, 5.9, 4.02], [6.83, 1.75, 7.87], [1.44, 1.42, 4.05], [4.32, 3.31, 9.22], [1.76, 6.55, 3.55], [8.23, 5.84, 0.73], [8.69, 7.47, 3.13], [2.75, 0.03, 6.27], [2.53, 0.19, 10.76], [2.92, 4.97, 10.81], [11.05, 5.97, 0.84], [10.68, 3.14, 8.66], [0.47, 6.07, 6.63], [8.84, 0.87, 1.43], [1.74, 9.19, 10.38], [4.43, 1.53, 3.93], [7.58, 10.38, 11.36], [9.18, 0.92, 9.42], [4.19, 9.03, 0.49], [0.47, 1.63, 6.76], [10.43, 3.11, 4.81], [7.14, 5.87, 7.95], [3.39, 0.04, 1.86], [8.09, 8.29, 8.53], [0.82, 3.64, 2.6], [5.96, 1.05, 1.81], [7.02, 3.23, 3.54], [9.73, 3.72, 11.16], [3.89, 2.35, 0.15], [8.3, 3.78, 6.56], [4.34, 4.2, 3.18], [4.04, 6.24, 1.35], [1.86, 8.51, 7.41], [0.08, 11.46, 9.0], [5.51, 6.05, 10.55], [6.86, 0.25, 4.46], [10.12, 0.43, 4.64], [10.66, 8.08, 8.16], [7.85, 3.56, 9.26], [10.49, 10.85, 11.56], [9.49, 5.91, 9.19], [6.54, 10.47, 8.06], [2.95, 2.91, 6.18], [10.57, 8.74, 4.86], [11.22, 8.38, 2.16]], "Te": [[7.22, 6.55, 2.47], [11.42, 7.75, 0.4], [3.27, 8.1, 10.7], [8.82, 6.84, 7.64], [9.03, 10.43, 1.04], [4.66, 4.92, 0.14], [5.73, 8.76, 7.8], [6.8, 3.95, 7.64], [5.45, 3.63, 4.52], [2.7, 4.23, 9.03], [1.89, 11.1, 0.84]], "W": [[1.94, 1.52, 5.77], [0.67, 7.27, 7.88], [5.44, 0.04, 3.47]]}}, "density": {"method": "The volume that VASP's r²SCAN+rVV10 gave after the learned potential's quench.", "known_error": "It was 4% from the measured density (root mean square) in 45 oxide glasses and dense films.", "g_per_cm3": 6.53}, "thermal_conductivity": {"method": "Calculated by the harmonic theory of Allen and Feldman, in r²SCAN+rVV10 without spin, by our plane-wave PAW DFT code. That relaxed the cell's atoms again at its volume, to 0.003 eV/Å, and found its force constants by perturbation theory, at 500 eV and Γ. They were interpolated to 4×4×4 wavevectors, with the long-ranged forces of the Born charges. A mode's diffusivity sums its couplings to the others by the heat flux, and we gave that sum's delta function a Gaussian's standard deviation of 0.97 meV, which is four spacings of the lower half of the modes. The modes have Bose–Einstein statistics, and the structure is frozen at every temperature. Anharmonicity, the long free paths of sound waves, any electrons' heat and a film's interfaces are left out.", "known_error": "It usually reads low, and it failed its check on films. For about 55 bulk oxide glasses at room temperature, it gave a median 0.8 of the measured value, and 0.65 to 1.1 for eight in ten. About a quarter of those were measured as diffusivities, which we multiplied by our own heat capacities. For 19 oxide and nitride films the median was 0.8 too, but that range was 0.5 to 1.6, and it predicted the changes between one laboratory's films no better than assuming none. In–Zn and In–Ga–Zn oxides read 0.45 to 0.75, and no oxide of Hf or Zr could be checked. Other temperatures are nearly unchecked, and the cold values can be much lower still, as Si₃N₄'s was at 100 K.", "at_300_k_w_per_m_k": 0.452, "along_x_y_and_z_at_300_k_w_per_m_k": [0.468, 0.461, 0.426], "by_temperature_w_per_m_k": {"100 K": 0.261, "150 K": 0.338, "200 K": 0.39, "250 K": 0.426, "300 K": 0.452, "400 K": 0.485, "500 K": 0.503, "600 K": 0.515}}, "dielectric_response": {"method": "Perturbation theory in r²SCAN+rVV10 by our DFT code, on a shifted 2×2×2 mesh, with the ions' part from the harmonic modes at Γ. One soft mode can dominate that part in a cell.", "known_error": "These weren't themselves checked against measurements. In 356 oxide cells both constants were a median 2% above those of a method in VASP, whose static constant erred by about 25% against measured oxides. That one was 1.6 to 1.8 times too high for five of nine films with much La or Zr, and only 0.4 to 0.6 of the four highest measured constants, those of Nb₂O₅, SrTa₂O₆, LaLuO₃ and a bismuth borate.", "electronic_dielectric_constant": 4.25, "static_dielectric_constant": 17.8, "mean_born_charges_e": {"Al": 3.04, "Bi": 4.1, "O": -2.16, "Te": 3.88, "W": 4.61}}, "notes_on_the_results": {"remarks": ["One melt gave no relaxation. The relaxation stalled."]}, "run_times": ["r²SCAN+rVV10 relaxation, perturbation theory with a field and Allen–Feldman sums in our DFT code (100 atoms): 729 s on 16 vCPUs (AMD EPYC)."]}